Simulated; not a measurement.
{"series": "A vacancy of O (3-fold in the interior), in a stack of monoclinic ZrO₂(010) between TiN(001) electrodes, by its depth", "what_changes": "its depth", "about": "These values are gathered from the members' own records, and the series may have further members that aren't given here. A pair of members is compared in the methods that have both. The methods disagree on it if two put it in opposite orders, each by more than any stated margin, and it's otherwise too close to tell if one is within that margin. Signs are counted likewise. A percentage is null where the mean size is within the margin. Agreement between methods doesn't show that they're right.", "quantities": [{"quantity": "the formation energy at the electrode's Fermi level, with atoms from their elements, in eV", "methods_and_checks": ["Plane-wave PAW DFT, with waves that fade out about a cutoff of 510 eV and end at 561, a shifted 2×2×1 k-mesh and 0.2 eV of Gaussian smearing, extrapolated to none. The meta-GGA r²SCAN relaxed all the atoms, and so did the screened hybrid HSE06 for a defect that was put over 3.5 Å into the oxide. The other values, with the meta-GGA LAK's and the GGA PBEsol's, are single points on r²SCAN's structures. Each functional's last run had a search for lower electronic states, and a free spin unless a note says otherwise. A hybrid gives the oxide the widest gap of these, and is the least suited to the metal. Against 10 measured barriers for electrons, in stacks with stoichiometric interfaces, HSE06 was 1.34 eV off on average (42% of their size), mostly too low. That failed our check, as it did no better between like cases than predicting no change. Against 8 measured barriers for electrons, in stacks with oxidised interfaces, HSE06 was 0.80 eV off on average (25% of their size), mostly too low. That failed our check, as it did no better between like cases than predicting no change. A defect's shift of the barrier had the measured sign in 9 of 9 cases in HSE06, as a median over sites, though 7 of those medians were under 0.1 eV. No formation energy or size of a shift was checked. The cell is neutral, so any charge on the defect comes from the electrodes, whose Fermi level sets it. Every value is for this cell's 9.2 × 10¹³ defects per cm², with no correction to a lone defect. Inside the oxide that density favours smaller charges, lowers a positive defect's levels and raises a negative one's. No value has vibrations or temperature. The electrode has drawn O outwards, so that the oxide's outer layers are rebuilt and have O vacancies of their own. This stack's scavenging energies on an inner site of N are for the electrode's middle plane. "], "members": [{"member": "2.0 Å from the electrode's outer plane at interface 1, where O124 had two Zr and one Ti", "note": "In PBEsol the oxide's inner atoms hold a little charge at the Fermi level, in the tails of the electrode's states or in states of their own.", "HSE06": 5.93, "LAK": 5.99, "r²SCAN": 6.11, "PBEsol": 5.85}, {"member": "4.6 Å from the electrode's outer plane at interface 1, in the monoclinic ZrO₂, where O147 had three Zr", "note": "Its charge state is +2 in HSE06 and +1 in LAK and r²SCAN. In r²SCAN Zr133 has left its site, 2.8 Å from the electrode's outer plane at interface 1, for a place 2.2 Å away and 2.2 Å from the electrode's outer plane at interface 1. So the values are of the defect together with that rearrangement. ", "HSE06": 5.44, "LAK": 5.96, "r²SCAN": 5.79}, {"member": "7.2 Å from the electrode's outer plane at interface 1, in the monoclinic ZrO₂, where O174 had three Zr", "note": "Its charge state is 0 in HSE06, LAK and r²SCAN. In r²SCAN the bonding also changed over 5 Å from the defect (Zr129–O140 and Zr129–O147), which is particular to this model, and the bands' shifts include that dipole.", "HSE06": 5.91, "LAK": 5.8, "r²SCAN": 6.05}, {"member": "9.8 Å from the electrode's outer plane at interface 1, in the monoclinic ZrO₂, where O199 had three Zr", "note": "Its charge state is 0 in HSE06, LAK and r²SCAN.", "HSE06": 6.3, "LAK": 6.44, "r²SCAN": 6.52}, {"member": "9.9 Å from the electrode's outer plane at interface 2, in the monoclinic ZrO₂, where O209 had three Zr", "note": "Its charge state is 0 in HSE06, LAK and r²SCAN.", "HSE06": 6.28, "LAK": 6.37, "r²SCAN": 6.49}, {"member": "6.5 Å from the electrode's outer plane at interface 2, in the monoclinic ZrO₂, where O247 had three Zr", "note": "Its charge state is 0 in HSE06, LAK and r²SCAN.", "HSE06": 6.18, "LAK": 6.19, "r²SCAN": 6.34}, {"member": "4.3 Å from the electrode's outer plane at interface 2, in the monoclinic ZrO₂, where O258 had three Zr", "note": "In r²SCAN the bonding also changed over 5 Å from the defect (N4–Zr276 and Zr276–O285), which is particular to this model, and the bands' shifts include that dipole.", "HSE06": 5.74, "LAK": 5.56, "r²SCAN": 5.83}, {"member": "2.0 Å from the electrode's outer plane at interface 2, where O269 had two Zr and one Ti", "note": "In r²SCAN the bonding also changed over 5 Å from the defect (N4–Zr276 and Zr276–O285), which is particular to this model, and the bands' shifts include that dipole. In PBEsol the oxide's inner atoms hold a little charge at the Fermi level, in the tails of the electrode's states or in states of their own.", "HSE06": 5.55, "LAK": 5.16, "r²SCAN": 5.46, "PBEsol": 5.28}], "agreement": {"margin": 0.05, "all methods": {"on_each_member's_sign": {"agree": 8, "disagree": 0}, "on_each_pair's_order": {"agree": 22, "disagree": 3, "too_close_to_tell": 3}}, "LAK against HSE06": {"on_each_member's_sign": {"agree": 8, "disagree": 0}, "on_each_pair's_order": {"agree": 22, "disagree": 3, "too_close_to_tell": 3}, "mean_difference": 0.0175, "mean_absolute_difference_as_percent_of_the_mean_size": 3.2, "mean_absolute_difference_in_changes_between_members_as_percent_of_their_mean_size": 78.3}, "r²SCAN against HSE06": {"on_each_member's_sign": {"agree": 8, "disagree": 0}, "on_each_pair's_order": {"agree": 24, "disagree": 1, "too_close_to_tell": 3}, "mean_difference": 0.157, "mean_absolute_difference_as_percent_of_the_mean_size": 3.0, "mean_absolute_difference_in_changes_between_members_as_percent_of_their_mean_size": 36.0}, "PBEsol against HSE06": {"on_each_member's_sign": {"agree": 2, "disagree": 0}, "on_each_pair's_order": {"agree": 1, "disagree": 0}, "mean_difference": -0.175, "mean_absolute_difference_as_percent_of_the_mean_size": 3.0, "mean_absolute_difference_in_changes_between_members_as_percent_of_their_mean_size": 50.0}}}, {"quantity": "the shift of the electron barrier at the nearer interface, in eV", "methods_and_checks": ["Plane-wave PAW DFT, with waves that fade out about a cutoff of 510 eV and end at 561, a shifted 2×2×1 k-mesh and 0.2 eV of Gaussian smearing, extrapolated to none. The meta-GGA r²SCAN relaxed all the atoms, and so did the screened hybrid HSE06 for a defect that was put over 3.5 Å into the oxide. The other values, with the meta-GGA LAK's and the GGA PBEsol's, are single points on r²SCAN's structures. Each functional's last run had a search for lower electronic states, and a free spin unless a note says otherwise. A hybrid gives the oxide the widest gap of these, and is the least suited to the metal. Against 10 measured barriers for electrons, in stacks with stoichiometric interfaces, HSE06 was 1.34 eV off on average (42% of their size), mostly too low. That failed our check, as it did no better between like cases than predicting no change. Against 8 measured barriers for electrons, in stacks with oxidised interfaces, HSE06 was 0.80 eV off on average (25% of their size), mostly too low. That failed our check, as it did no better between like cases than predicting no change. A defect's shift of the barrier had the measured sign in 9 of 9 cases in HSE06, as a median over sites, though 7 of those medians were under 0.1 eV. No formation energy or size of a shift was checked. The cell is neutral, so any charge on the defect comes from the electrodes, whose Fermi level sets it. Every value is for this cell's 9.2 × 10¹³ defects per cm², with no correction to a lone defect. Inside the oxide that density favours smaller charges, lowers a positive defect's levels and raises a negative one's. No value has vibrations or temperature. The electrode has drawn O outwards, so that the oxide's outer layers are rebuilt and have O vacancies of their own. This stack's scavenging energies on an inner site of N are for the electrode's middle plane. "], "members": [{"member": "2.0 Å from the electrode's outer plane at interface 1, where O124 had two Zr and one Ti", "note": "In PBEsol the oxide's inner atoms hold a little charge at the Fermi level, in the tails of the electrode's states or in states of their own.", "HSE06": -0.07, "LAK": -0.05, "r²SCAN": -0.06, "PBEsol": -0.05}, {"member": "4.3 Å from the electrode's outer plane at interface 2, in the monoclinic ZrO₂, where O258 had three Zr", "note": "In r²SCAN the bonding also changed over 5 Å from the defect (N4–Zr276 and Zr276–O285), which is particular to this model, and the bands' shifts include that dipole.", "HSE06": 0.0, "LAK": 0.09, "r²SCAN": 0.09}, {"member": "2.0 Å from the electrode's outer plane at interface 2, where O269 had two Zr and one Ti", "note": "In r²SCAN the bonding also changed over 5 Å from the defect (N4–Zr276 and Zr276–O285), which is particular to this model, and the bands' shifts include that dipole. In PBEsol the oxide's inner atoms hold a little charge at the Fermi level, in the tails of the electrode's states or in states of their own.", "HSE06": 0.13, "LAK": 0.12, "r²SCAN": 0.1, "PBEsol": 0.08}], "agreement": {"margin": 0.02, "all methods": {"on_each_member's_sign": {"agree": 2, "disagree": 0, "too_close_to_tell": 1}, "on_each_pair's_order": {"agree": 2, "disagree": 0, "too_close_to_tell": 1}}, "LAK against HSE06": {"on_each_member's_sign": {"agree": 2, "disagree": 0, "too_close_to_tell": 1}, "on_each_pair's_order": {"agree": 3, "disagree": 0}, "mean_difference": 0.0333, "mean_absolute_difference_as_percent_of_the_mean_size": 60.0, "mean_absolute_difference_in_changes_between_members_as_percent_of_their_mean_size": 50.0}, "r²SCAN against HSE06": {"on_each_member's_sign": {"agree": 2, "disagree": 0, "too_close_to_tell": 1}, "on_each_pair's_order": {"agree": 2, "disagree": 0, "too_close_to_tell": 1}, "mean_difference": 0.0233, "mean_absolute_difference_as_percent_of_the_mean_size": 65.0, "mean_absolute_difference_in_changes_between_members_as_percent_of_their_mean_size": 60.0}, "PBEsol against HSE06": {"on_each_member's_sign": {"agree": 2, "disagree": 0}, "on_each_pair's_order": {"agree": 1, "disagree": 0}, "mean_difference": -0.015, "mean_absolute_difference_as_percent_of_the_mean_size": 35.0, "mean_absolute_difference_in_changes_between_members_as_percent_of_their_mean_size": 35.0}}}]}